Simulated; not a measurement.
{"formula": "SrLaI4", "space_group": "C2/c", "property": "surface energy and work function", "of": {"face": "(1 1 -1)", "termination": "I, with I at 1.33 Å and La at 1.59 Å beneath it as cut"}, "method": {"name": "r²SCAN+rVV10 on a slab", "program": "dft", "known_error": "In our r²SCAN tests, work functions were 0.2 eV too low on average and up to 0.7 (37 faces of 16 crystals), and five elements' mean surface energies within 21% of measurement; compounds' are untested."}, "notes": ["The surface stress is rough: in our test on one face of a metal, it went from 0.8 to 1.9 N/m with the mesh and the thickness.", "The cut parts a slightly buckled plane of atoms, and a face that ends in the whole plane can have very different values.", "The cut breaks 5.6 La–I (3.33 to 3.42 Å), 2.8 Sr–I (3.33 Å) and 1.4 La–La (3.72 Å) bonds per nm², for the two new faces together.", "The slab is bare and stoichiometric. A learned potential (PET-OMat) chose its cut and starting positions, from which r²SCAN+rVV10 relaxed it. A reconstruction may have been missed, and no other thickness was tried.", "The values leave out spin–orbit coupling."], "caution": "Some of these results are doubtful; see the notes after them.", "values": {"surface_energy_J_per_m2": 0.41, "work_function_eV": null, "tensile_surface_stress_averaged_over_directions_N_per_m": 0.3, "outer_atoms_move_out_from_slab_middle_A": {"I": 0.01}}, "structure": {"cell": {"a": 10.236, "b": 14.862, "c": 7.437, "beta": 124.59}, "sites": [["Sr", "4e", 0, 0.1357, 0.25], ["La", "4e", 0, 0.5001, 0.25], ["I", "8f", 0.1234, 0.321, 0.5925], ["I", "8f", 0.1936, 0.0626, 0.7631]], "relaxed_in": "r²SCAN+rVV10", "starting_structure": "a measured one from the Crystallography Open Database", "slab": {"atoms": 24, "thickness_A": 13.1, "surface_cell": {"a": 8.58, "b": 9.02, "gamma": 113.4}}}, "ground_state": {"method": "r²SCAN+rVV10", "program": "dft", "energy_above_hull_meV_per_atom": 0, "magnetic_order": "none"}, "notes_on_the_results": {"notes": ["The crystal has next to no gap, but the slab has one of 0.31 eV, and its Fermi level is taken at the middle of that. So its levels are unreliable, and aren't given as values.", "Another cut of this face gives 0.35 J/m².", "The remaining notes are on the crystal's structure and ground state.", "The ground state's bands, in r²SCAN+rVV10, touch or overlap only slightly, and that functional can close a real gap."]}, "run_times": {"this_property": ["The learned potential PET-OMat, first guess at the structure, which DFT may not use (12 atoms): 11 s on 4 vCPUs (AMD EPYC).", "The learned potential PET-OMat, screening and relaxations of candidate slabs, 3 runs (at most 128 atoms): from 34 s (1 face) to 5.5 min (15 faces) on 16 vCPUs, summing to 7.1 min.", "r²SCAN+rVV10 relaxation in a fixed cell, 4 runs (24 atoms, cell with vacuum): from 45 s (20 k-points, 4 steps) to 64 s (20 k-points, 6 steps) on 16 vCPUs (AMD EPYC), summing to 3.6 min.", "r²SCAN+rVV10 single point, 7 runs: from 49 s (12 atoms, 432 k-points) to 74 s (24 atoms, 48 k-points, cell with vacuum) on 16 vCPUs (AMD EPYC), summing to 6.8 min.", "r²SCAN+rVV10 single point with band energies, 2 runs (24 atoms, 42 k-points, bands at 17 k-points, cell with vacuum): 70 s to 1.7 min each on 16 vCPUs (AMD EPYC).", "Together these used 5.4 vCPU-hours.", "These runs were for 4 cuts of its faces together."]}}